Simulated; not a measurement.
{"formula": "La2PN4", "space_group": "Pnma", "property": "electric field gradients and quadrupole couplings", "method": {"name": "r²SCAN", "program": "dft", "known_error": "In our tests on 74 crystals, none a known magnet or with a U, 83 quadrupole couplings lay typically 10% from the measured ones, but small ones can be far off, and in four salts with nearly degenerate d orbitals Fe's Mössbauer splittings were mostly 1.6 to 3 times too large."}, "notes": ["The gradients are for atoms at rest. Vzz is the tensor's principal value of largest size. A coupling is the size of eQVzz/h, for the isotope's tabulated quadrupole moment Q (Stone, IAEA, INDC(NDS)-0833, 2021). A site's number counts its element's sites in the structure's order.", "The gradients are those of the magnetic state, whose order, uneven filling of the orbitals or slight distortion can give a site a gradient or an asymmetry that the structure's symmetry forbids. Where it makes a site's atoms differ, the largest is given. An NQR line leaves out the hyperfine field of that order, which would split it."], "caution": "Some of these results are doubtful; see the notes after them.", "values": {"sites": {"La1": {"Vzz_1e21_V_per_m2": 14.8, "asymmetry": 0.62, "isotope": "139La", "quadrupole_coupling_size_MHz": 73.5, "highest_NQR_line_MHz": 15.1}, "La2": {"Vzz_1e21_V_per_m2": -12.0, "asymmetry": 0.43, "isotope": "139La", "quadrupole_coupling_size_MHz": 60.0, "highest_NQR_line_MHz": 12.6}, "P": {"Vzz_1e21_V_per_m2": 0.72, "asymmetry": 0.4}, "N1": {"Vzz_1e21_V_per_m2": 3.31, "asymmetry": 0.53, "Vzz_axis": "along b", "isotope": "14N", "quadrupole_coupling_size_MHz": 1.64, "highest_NQR_line_MHz": 1.45}, "N2": {"Vzz_1e21_V_per_m2": -1.04, "asymmetry": 0.02, "Vzz_axis": "at 58° to its shortest bond (to P)", "isotope": "14N", "quadrupole_coupling_size_MHz": 0.515, "highest_NQR_line_MHz": 0.389}, "N3": {"Vzz_1e21_V_per_m2": 1.24, "asymmetry": 0.21, "Vzz_axis": "at 73° to its shortest bond (to P)", "isotope": "14N", "quadrupole_coupling_size_MHz": 0.61, "highest_NQR_line_MHz": 0.49}}}, "structure": {"cell": {"a": 7.135, "b": 5.648, "c": 9.781}, "sites": [["La", "4c", -0.0016, 0.25, 0.1959], ["La", "4c", 0.3426, 0.25, 0.9195], ["P", "4c", 0.2742, 0.25, 0.5799], ["N", "4c", 0.0029, 0.25, 0.9259], ["N", "4c", 0.1759, 0.25, 0.4276], ["N", "8d", 0.2018, 0.0132, 0.6577]], "relaxed_in": "r²SCAN", "starting_structure": "a calculated one from the Alexandria database"}, "ground_state": {"method": "r²SCAN", "program": "dft", "energy_above_hull_meV_per_atom": 26, "magnetic_order": "ferromagnetic", "kind_of_order_is_decided_in_this_method": false}, "notes_on_the_results": {"notes": ["By Löwdin's projections, N1's p orbital along the axis of Vzz holds 1.32 electrons, and the two across it 1.44 each on average; N2's p orbital along the axis of Vzz holds 1.44 electrons, and the two across it 1.42 each on average; N3's p orbital along the axis of Vzz holds 1.40 electrons, and the two across it 1.43 each on average. These counts move charge from anions to cations, so they compare only between sites with like neighbours, and to about 0.03 electron. In our tests an imbalance of under 0.2 electron followed the gradient poorly.", "At La1, La2 and P, a coarser mesh of k-points may change the gradient by up to a quarter, or by 0.04 × 10²¹ V/m² where it is small.", "The remaining notes are on the crystal's structure and ground state.", "The magnetic order is undecided, since the lowest states are too close to rank with confidence. DFT often gives a metal weak moments that the real one lacks, so this one's may not be real.", "The ground state's Fermi level lies about 0.7 eV below a gap of about 2.4 eV, with 4 holes between them for every 28 atoms."]}, "run_times": {"this_property": ["r²SCAN single point with electric field gradients, 2 runs (28 atoms, spin-polarised): 42 s (120 k-points) and 63 s (280 k-points) on 16 vCPUs (AMD EPYC).", "r²SCAN single point (28 atoms, 256 k-points, spin-polarised): 88 s on 16 vCPUs (AMD EPYC).", "Together these used 51 vCPU-minutes."]}}